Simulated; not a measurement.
{"formula": "La2W2O9", "space_group": "P-1", "property": "point defect", "of": {"defect": "N on O's site", "site": ["O", "2i", 0.4873, 0.1542, 0.7233]}, "method": {"name": "r²SCAN supercell at one k-point, searched from several starting structures in PBEsol, corrected for its size, and set against HSE06's band edges", "program": "VASP 6.6.1, with our DFT code for the band edges and the permittivity, and pydefect 0.10.1 for the correction", "known_error": "Twenty-four acceptors' levels were 0.26 eV from measured ones on average, and mostly too deep; formation energies were 0.5 eV off for Schottky and Frenkel pairs, nearly all in halides, and a like calculation of neutral oxygen vacancies was 0.8 eV off."}, "notes": ["The remaining notes are on the crystal's structure and ground state.", "In a wide-gap oxide of Ti, V, Nb, Ta, Mo or W, the gap in r²SCAN is typically 0 to 15% below the measured edge of absorption, by our tests."], "caution": "Some of these results are doubtful; see the notes after them.", "structure": {"cell": {"a": 7.048, "b": 7.292, "c": 7.304, "alpha": 70.42, "beta": 83.41, "gamma": 84.98}, "sites": [["La", "2i", 0.124, 0.4123, 0.2708], ["La", "2i", 0.3427, 0.8486, 0.742], ["W", "2i", 0.2219, 0.9385, 0.2711], ["W", "2i", 0.3435, 0.3543, 0.7971], ["O", "2i", 0.0091, 0.0955, 0.2288], ["O", "2i", 0.1581, 0.7459, 0.4909], ["O", "2i", 0.1545, 0.354, 0.65], ["O", "2i", 0.1818, 0.5282, 0.9038], ["O", "2i", 0.2275, 0.8181, 0.0887], ["O", "2i", 0.3127, 0.0899, 0.4166], ["O", "2i", 0.3564, 0.1973, 0.0544], ["O", "2i", 0.4786, 0.4649, 0.292], ["O", "2i", 0.4873, 0.1542, 0.7233]], "relaxed_in": "r²SCAN", "starting_structure": "a measured one from the Crystallography Open Database"}, "values": {"host_band_gap_eV": 4.49, "stable_charges": [3, 2, 1, -1], "further_charges_may_be_stable": true, "transition_levels": [{"charges": "+3/+2", "above_valence_band_eV": 1.43, "below_conduction_band_eV": 3.06}, {"charges": "+2/+1", "above_valence_band_eV": 1.62, "below_conduction_band_eV": 2.87}, {"charges": "+1/-1", "above_valence_band_eV": 2.07, "below_conduction_band_eV": 2.41}], "formation_energy_with_fermi_level_at_valence_band_top_eV": {"+3": -2.79, "+2": -1.36, "+1": 0.26, "0": 2.57, "-1": 4.41}, "formation_energy_with_fermi_level_in_mid_gap_eV": 2.16, "growth_for_these_energies": {"favours_the_defect": "most", "chemical_potentials_from_elements_at_0_K_eV": {"N": -1.03, "O": -3.32}, "in_equilibrium_with": ["N₂ gas at 1000 K and 1 bar", "elemental W", "solid La₂WO₆ from the Materials Project"]}, "unpaired_electrons": {"+3": 0, "+2": 1, "+1": 0, "-1": 0}, "capture_of_a_carrier": {"charge_before": 0, "captures": "electron", "zero_phonon_line_eV": 2.66, "relaxation_energy_eV": 1.3, "mean_phonon_energy_meV": 55, "huang_rhys_factor": 23.6, "classical_barrier_to_nonradiative_capture_eV": 0.35, "emission_peak_if_radiative_eV": 1.36, "emission_width_at_300_K_eV": 0.71}}, "ground_state": {"method": "r²SCAN", "program": "our DFT code", "energy_above_hull_meV_per_atom": 0, "magnetic_order": "none"}, "notes_on_the_results": {"notes": ["Charges from +3 to −1 were calculated, in a supercell of 78 atoms whose images lie 9.7 Å apart. There, at one mean-value k-point, away from Γ, VASP relaxed 16 defect structures with PBEsol, and then, with r²SCAN, the best at each charge that the defect held. A relaxation stops, often at its first step in the second functional, once it is predicted to gain under 4 meV more in the first or 8 meV in the second, and that gain is counted. One that runs out of steps may have up to 50 meV left. The size correction (after Kumagai and Oba) uses a static permittivity of 15 to 39 by axis. Of three sites it is on the one that is lowest at a charge of −1, by 0.07 and 0.35 eV in PBEsol. Its other charges were started only there, and on another site its levels may differ. Of the nine sites that O has, only three were calculated.", "Aligned by the mean electrostatic potential, HSE06's valence-band top lies 0.69 eV below r²SCAN's, and its conduction-band bottom 0.41 eV above r²SCAN's, whose gap is 3.39 eV with the supercell's settings. These values leave out spin–orbit coupling, which narrows the ground state's gap by 0.02 eV. Unless it is said below, a deep level stays put while those edges move, so its depth changes by that edge's shift.", "The level (+1/−1) takes more than one electron at once (negative U), and there the charge 0 lies 0.24 eV higher.", "At a charge of −1, it has 2 W at 1.82 to 2.03 Å and 1 La at 2.48 Å, where O had 2 W at 1.89 to 2.10 Å and 1 La at 2.49 Å. At a charge of +1, it has 1 O at 1.48 Å, 2 W at 1.93 to 2.23 Å and 1 La at 2.56 Å, where O had 2 W at 1.89 to 2.10 Å and 1 La at 2.49 Å, and lies 0.5 Å off the site. At a charge of +2, with one unpaired electron and 82% of the atoms' spin on one N and one O, it has 1 O at 1.34 Å and 1 W at 2.02 Å, where O had 2 W at 1.89 to 2.10 Å and 1 La at 2.49 Å (of which 1 La is now 2.74 Å away and 1 W is now 2.37 Å away), and lies 0.3 Å off the site, and one O atom has moved 1.0 Å towards the defect's site. At a charge of +3, it has 2 O at 1.42 Å and 2 W at 2.07 to 2.22 Å, where O had 2 W at 1.89 to 2.10 Å and 1 La at 2.49 Å (of which 1 La is now 3.08 Å away), and lies 0.7 Å off the site, and one O atom has moved 1.1 Å towards the defect's site.", "At a charge of 0 the defect can capture an electron from the conduction-band bottom, which frees 2.66 eV. The atoms then move, by 3.2 amu^½ Å in mass-weighted distance, and give 1.30 eV to phonons, so the emission peaks at 1.36 eV. Of that relaxation, 0.34 eV is the correction for the cell's size, mostly for the ions' polarisation beyond it. The motion and its forces are only those within the cell. By the forces that set off that motion, the phonons' mean energy is 55 meV, and so the Huang–Rhys factor is 24. That makes the band 0.63 eV wide at half its height in the cold, and 0.71 eV at 300 K. The two states' parabolas cross 0.35 eV up, which is the classical barrier to capture without light. Any error in HSE06's gap passes into these energies. This capture is at the level (0/−1), 1.83 eV above the valence-band top and 2.66 eV below the conduction-band bottom. That isn't among the levels above, since the state at a charge of 0 misses being stable by 0.24 eV where it comes nearest. In that state, with one unpaired electron and 56% of the atoms' spin on one N, it has 2 W at 1.95 to 2.09 Å and 1 La at 2.51 Å, where O had 2 W at 1.89 to 2.10 Å and 1 La at 2.49 Å. Stiff modes rule the phonons' mean energy, so the Huang–Rhys factor is a lower bound. The electron is taken from its band's edge, though by this method it first traps itself in this crystal, by 0.61 eV, which would lower the zero-phonon line by as much. In our tests in GaN, this method's emission peaks were 0.15 to 0.9 eV too low.", "N₂ and O₂ are taken as no richer than at 1000 K and 1 bar, and all else is at 0 K. With the Fermi level less than 0.93 eV above the valence-band top, or less than 0.08 eV below the conduction-band bottom, its energy is below zero, so it would form until it had pushed the Fermi level back.", "The charge +2 is stable by only 0.09 eV, which is within this method's error, so it may not be stable at all. No charge more positive than +3 was calculated, though it may reach one, so a level may be missing, and the formation energy too high. Only the nearest neighbours are listed, so longer bonds may be left out. In such a compound of W, HSE06's gap may be too wide as well as too narrow, and the levels' depths err with it. The edges' error also passes into the formation energies of charged states, and of those with a shallow or localised carrier.", "Another form of this crystal is 4 meV per atom lower, so this one may be unstable to a distortion that this supercell can't hold."]}, "run_times": {"this_property": ["Our DFT code, r²SCAN single point (26 atoms, 36 k-points): 26 s on 4 vCPUs (Intel Xeon Platinum 8259CL).", "Our DFT code, HSE06 single point with band energies (26 atoms, 3×3×3 k-mesh, bands at 1 k-point): 2.2 min on 16 vCPUs (AMD EPYC).", "Our DFT code, r²SCAN single point with band energies (26 atoms, 60 k-points, bands at 4 k-points): 65 s on 4 vCPUs (Intel Xeon Platinum 8259CL).", "Our DFT code, r²SCAN DFPT Γ-point phonons, permittivity and Born charges with their ground state (26 atoms, 36 k-points, further k-points of its own for the field's response): 6 s on one H100 GPU.", "pydefect, finite-size charge corrections, 24 runs: 2 to 4 s each on 4 vCPUs (AMD EPYC), summing to 67 s.", "Its runs, timed or not, include those on the perfect crystal, and any on an element, but not those behind its hull of competing phases."]}}